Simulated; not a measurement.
{"material": "BiTeBr on WSe₂", "family": "stacked monolayers of unlike semiconductors", "design": {"first": "WSe2", "second": "BiTeBr"}, "what": "The band offsets of one monolayer on another. The barrier for an electron is the second sheet's conduction edge less the first's, and for a hole the first's valence edge less the second's. Where a sheet's two faces are of different elements, the one named last faces the other sheet. A polar sheet's free structure may be given either way up. No sheet's stability was tested. Structures are Cartesian, in Å.", "method": "The programs are VASP 6.6.1 (our patched build r9) and our DFT code, both without spin polarisation. Each free sheet is relaxed in r²SCAN+rVV10 in VASP, within its structure type, after a rough relaxation in PBEsol. Its band edges against the vacuum are from HSE06 in VASP, plus a shift by spin–orbit coupling. Its r²SCAN edges, which are given for comparison, are also VASP's, without the coupling. For WSe₂, the spin–orbit shift is from r²SCAN in VASP. For BiTeBr, the spin–orbit shift is the difference between HSE06's bands with and without the coupling, in our DFT code. That sheet's bands are then interpolated onto a finer k-mesh, with the help of r²SCAN's bands with the coupling, also from our DFT code. The rise in the vacuum level across BiTeBr is from HSE06 in VASP, plus what the coupling adds to it in our DFT code's HSE06. A slightly strained common cell gives the spacing, the binding and the dipole that joining makes, which is added to the offsets. The stack is relaxed in r²SCAN+rVV10 in VASP, with no dipole correction. Its binding and dipole are from single points in r²SCAN+rVV10 in our DFT code, with a dipole correction and without spin–orbit coupling. The common cell stands for a twisted or incommensurate stack, on which the spacing and binding depend. The sheets' mixing of states and screening of each other are left out, as are excitons, and an alloy is one ordered cell. The check against measurements used only VASP, with spin–orbit shifts from r²SCAN, so the steps in our DFT code are untested against measurement.", "check_against_measurements": {"summary": "No barrier for electrons was scored against a measurement in this family. Five between dichalcogenides of Mo, W or Pt were missed by 0.07 eV on average (Baranowski 2017, Li 2021, Catanzaro 2023, Zhao 2024, Zhang 2025). The one that was found for another sheet, from MoS₂ into BN, is converted from two measurements for holes that disagree (Xing 2020, Huberich 2026), and the calculation is 1.3 eV under their mean. The barrier for holes failed its check, mostly through doubtful measurements that it missed by up to 2.8 eV, as from WSe₂ into SnS₂ (Zribi 2019). It was 0.4 to 0.5 eV too small into BN from three dichalcogenides (Ulstrup 2019, Sushko 2020, Magorrian 2022), and 0.4 too large from MoSe₂ into PbI₂ (Xiao 2020). From WS₂ into GaS it is 0.97 eV, against 0.58 for stoichiometric GaS and 0.92 for a sulphur-poor film (Lu 2021). The least change below is a guess from those misses. No binding energy was checked.", "properties": {"barrier for electrons": {"bar": "unchecked", "least_change_taken_as_resolved": "0.6 eV"}}, "failed": {"barrier for holes": "an error in a change of 1.12 eV, against a bar of 0.35 and 1.07 for predicting no change, mostly through three doubtful measurements among nine"}}, "caution": "Some of these results are doubtful; see the notes after them.", "first": {"name": "WSe2", "formula": "WSe2", "structure_type": "trigonal prisms, like MoS₂", "edges_against_the_facing_vacuum_eV": {"r2SCAN": {"valence": -5.308, "conduction": -3.622}, "HSE06": {"valence": -5.493, "conduction": -3.472}, "HSE06_with_spin_orbit_shift": {"valence": -5.248, "conduction": -3.527}}, "edges_in_this_cell's_zone": ["K", "K"], "gap_eV": 1.72, "least_direct_gap_eV": 1.72, "vacuum_rise_from_far_to_facing_side_eV": -0.0, "before_relaxing": {"symbols": ["Se", "W", "Se"], "cell": [[3.3667, 0.0, 0.0], [-1.68335, 2.915648, 0.0], [0.0, 0.0, 17.362545]], "positions": [[-0.0, 1.943765, 7.0], [0.0, 0.0, 8.681272], [-0.0, 1.943765, 10.362545]]}, "relaxed": {"symbols": ["Se", "W", "Se"], "cell": [[3.304491, 0.0, 0.0], [-1.652245, 2.861773, 0.0], [0.0, 0.0, 17.333978]], "positions": [[-0.0, 1.907849, 7.0], [-0.0, 0.0, 8.666989], [-0.0, 1.907849, 10.333978]]}}, "second": {"name": "BiTeBr", "formula": "BiTeBr", "structure_type": "octahedra, like CdI₂", "edges_against_the_facing_vacuum_eV": {"r2SCAN": {"valence": -6.791, "conduction": -4.794}, "HSE06": {"valence": -7.059, "conduction": -4.787}, "HSE06_with_spin_orbit_shift": {"valence": -6.918, "conduction": -5.692}}, "edges_in_this_cell's_zone": ["0.24 Å⁻¹ from Γ", "Γ"], "gap_eV": 1.226, "least_direct_gap_eV": 1.325, "vacuum_rise_from_far_to_facing_side_eV": 1.069, "before_relaxing": {"symbols": ["Br", "Bi", "Te"], "cell": [[4.0326, 0.0, 0.0], [-2.0163, 3.492334, 0.0], [0.0, 0.0, 17.483081]], "positions": [[0.0, 2.328223, 7.0], [0.0, 0.0, 8.591157], [2.0163, 1.164111, 10.483081]]}, "relaxed": {"symbols": ["Br", "Bi", "Te"], "cell": [[4.280194, 0.0, 0.0], [-2.140097, 3.706757, 0.0], [0.0, 0.0, 17.579722]], "positions": [[-0.0, 2.471171, 7.0], [-0.0, 0.0, 8.828595], [2.140097, 1.235586, 10.579722]]}}, "alignment": "type III, with the conduction edge of BiTeBr 0.39 eV below the valence edge of WSe₂", "barriers_from_first_into_second_eV": {"electron": -2.115, "hole": 1.62}, "stack": {"principal_strains": [[-0.0104, -0.0104], [0.0107, 0.0107]], "spacing_A": 3.488, "rigid_binding_meV_per_A2": 12.56, "rise_of_second_sheet_by_the_dipole_eV": 0.051, "before_relaxing": {"symbols": ["Se", "W", "Se", "Se", "W", "Se", "Se", "W", "Se", "Se", "W", "Se", "Se", "W", "Se", "Se", "W", "Se", "Se", "W", "Se", "Br", "Bi", "Te", "Br", "Bi", "Te", "Br", "Bi", "Te", "Br", "Bi", "Te"], "cell": [[8.652106, 0.0, 0.0], [4.326053, 7.492944, 0.0], [0.0, 0.0, 24.2257]], "positions": [[8.652106, 4.995296, 7.0], [7.41609, 6.422523, 8.666989], [8.652106, 4.995296, 10.333978], [3.090038, 3.924875, 7.0], [10.506128, 5.352103, 8.666989], [3.090038, 3.924875, 10.333978], [6.180076, 2.854455, 7.0], [4.94406, 4.281682, 8.666989], [6.180076, 2.854455, 10.333978], [9.270114, 1.784034, 7.0], [8.034098, 3.211262, 8.666989], [9.270114, 1.784034, 10.333978], [3.708046, 0.713614, 7.0], [2.47203, 2.140841, 8.666989], [3.708046, 0.713614, 10.333978], [11.124136, 7.136137, 7.0], [5.562068, 1.070421, 8.666989], [11.124136, 7.136137, 10.333978], [5.562068, 6.065716, 7.0], [0.0, 0.0, 8.666989], [5.562068, 6.065716, 10.333978], [4.636052, 2.667648, 13.645978], [2.473026, 3.916472, 15.474573], [2.473027, 1.418824, 17.2257], [8.962105, 2.667648, 13.645978], [6.799079, 3.916472, 15.474573], [6.799079, 1.418824, 17.2257], [6.799079, 6.41412, 13.645978], [0.31, 0.17, 15.474573], [4.636053, 5.165296, 17.2257], [11.125132, 6.41412, 13.645978], [4.636053, 0.17, 15.474573], [8.962106, 5.165296, 17.2257]]}, "relaxed": {"symbols": ["Se", "W", "Se", "Se", "W", "Se", "Se", "W", "Se", "Se", "W", "Se", "Se", "W", "Se", "Se", "W", "Se", "Se", "W", "Se", "Br", "Bi", "Te", "Br", "Bi", "Te", "Br", "Bi", "Te", "Br", "Bi", "Te"], "cell": [[8.652106, 0.0, 0.0], [4.326053, 7.492944, 0.0], [0.0, 0.0, 24.39173]], "positions": [[8.65149, 4.996179, 7.00491], [7.414638, 6.422006, 8.686079], [8.652878, 4.995354, 10.369434], [3.089381, 3.924582, 7.004251], [10.505438, 5.352339, 8.683365], [3.087324, 3.925603, 10.367712], [6.180609, 2.85609, 7.003086], [4.942878, 4.281311, 8.684304], [6.18471, 2.855259, 10.363819], [9.271519, 1.784696, 7.000462], [8.035852, 3.210997, 8.682749], [9.271375, 1.778035, 10.355892], [3.70731, 0.71224, 7.003973], [2.473013, 2.139921, 8.68375], [3.708939, 0.712793, 10.367677], [11.122254, 7.136126, 7.0], [5.56103, 1.072365, 8.681286], [11.124404, 7.141169, 10.352538], [5.563191, 6.063266, 7.001838], [0.000266, -0.001194, 8.676984], [5.556279, 6.064571, 10.361834], [4.633361, 2.667968, 13.843201], [2.472855, 3.918513, 15.659681], [2.473, 1.416985, 17.391427], [8.958345, 2.678121, 13.853312], [6.801018, 3.915908, 15.659933], [6.800445, 1.419536, 17.391026], [6.808459, 6.416906, 13.846545], [0.310181, 0.16921, 15.664274], [4.635577, 5.166487, 17.391395], [11.12638, 6.403783, 13.857992], [4.6326, 0.169042, 15.660318], [8.961433, 5.165638, 17.39173]]}}, "notes_on_the_results": {"warnings": ["Whatever its alignment is said to be, the junction has next to no gap, by HSE06's or r²SCAN's edges or at the k-points of the strained stack. Electrons can then cross between the sheets, which the stack's coarse k-mesh counts badly, so the dipole, the barriers and the type of alignment are unreliable."]}, "run_times": ["HSE06 bands of a free sheet in our DFT code, on 12×12 k-points (3 atoms): 24 s on 16 vCPUs (Intel Xeon).", "HSE06 bands of a free sheet with spin–orbit coupling in our DFT code, on 12×12 k-points (3 atoms): 322 s on 16 vCPUs (AMD EPYC).", "r²SCAN bands of a free sheet with spin–orbit coupling in our DFT code, on 24×24 k-points (3 atoms): 55 s on 16 vCPUs (Intel Xeon).", "single point in r²SCAN+rVV10, in our DFT code, 3 runs (12 to 33 atoms): 16 to 43 s each on 8 vCPUs (AMD EPYC, Intel Xeon)."]}